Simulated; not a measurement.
{"formula": "La2Mg4RhAg", "space_group": "Amm2", "property": "optical response and colour of a metal", "method": {"name": "r²SCAN", "program": "dft", "known_error": "In our tests on 21 metals, its reflectance near 633 nm missed the measured one by 4 percentage points in the median, but by 19 to 28 in copper, TiN and AuAl₂, and in an earlier test by 38 in VN."}, "notes": ["The spectrum is that of independent particles, without local fields or spin–orbit coupling. The free electrons' damping isn't calculated, but taken as 0.1 eV. The transitions between bands are smeared by 0.1 eV, and their lifetimes, which would smooth peaks and dips, are left out.", "A reflectance is a flat surface's at normal incidence, and the colour is that of its mirror reflection in daylight. They and ε are means over polarisations. The film is free-standing and has that mean ε, and the sunlight is AM1.5G. The sphere is far smaller than the wavelength, and a value for a range is a mean over photon energy.", "r²SCAN misplaces the f levels of La, so the transitions from or to them are unreliable.", "The lowest plasmon is taken as the first energy at which ε₁ rises through zero with an ε₂ under 2, or under 5 if that zero is sharp. The strongest peak of energy loss can lie far higher. Over 8 eV ε₁ often grazes zero, so the plasmon can be many eV wide, and another zero could have counted. Its energy hasn't been tested against measurement."], "values": {"unscreened_plasma_energy_of_free_electrons_eV": 3.0, "least_unscreened_plasma_energy_over_polarisations_eV": 2.14, "polarisation_of_plasmon_and_onset": "along b", "lowest_plasmon_eV": 10.99, "interband_onset_eV": null, "reflectance_percent": {"450 nm": 57, "550 nm": 61, "633 nm": 61, "650 nm": 61}, "permittivity_at_633_nm": {"ε1": -6.0, "ε2": 20}, "interband_ε2": {"0.5 eV": 70, "0.75 eV": 43, "1 eV": 31, "1.25 eV": 28, "1.5 eV": 23, "2 eV": 19, "3 eV": 9.4, "5 eV": 4.9}, "plasmonic_quality_−ε1/ε2_at_633_nm": 0.3, "colour_CIELAB": {"L*": 82, "a*": -1, "b*": 3, "C*": 4}, "sunlight_absorbed_by_an_opaque_piece_percent": 39, "daylight_through_a_10_nm_film_percent": 26, "width_of_hyperbolic_range_eV": 0.0, "absorption_of_a_small_sphere_in_water_um2_per_um3": {"400 to 700 nm": 21, "700 to 1350 nm": 5.5}, "mean_interband_ε2_from_800_to_2500_nm": 36}, "structure": {"cell": {"a": 8.195, "b": 4.533, "c": 10.453}, "sites": [["La", "2a", 0, 0, 0], ["La", "2b", 0.5, 0, 0.108], ["Mg", "4c", 0.1879, 0, 0.7046], ["Mg", "4c", 0.2937, 0, 0.3929], ["Rh", "2a", 0, 0, 0.248], ["Ag", "2b", 0.5, 0, 0.8212]], "relaxed_in": "r²SCAN", "starting_structure": "a calculated one from the Open Quantum Materials Database"}, "ground_state": {"method": "r²SCAN", "program": "dft", "energy_above_hull_meV_per_atom": 0, "magnetic_order": "none"}, "notes_on_the_results": {"notes": ["The free electrons' plasma energy is 3.00 eV (2.8 along a, 3.8 along b and 2.1 along c). The plasmon is given for light polarised along b, where the crystal conducts best. That polarisation's ε₁ first rises through zero at 3.85 eV, but with an ε₂ of 5.4 that is too damped to count as a plasmon. The lowest zero that is sharp, or has little loss, is the plasmon at 10.99 eV.", "For light polarised along b, the ε₂ of the transitions between bands is already over 1 at 0.3 eV, the lowest energy that is looked at, so no onset is given. A clear window, in which it stays under 1 just above the plasmon, is looked for only where the plasmon lies under 5 eV.", "At 633 nm, depending on the polarisation, it reflects 55% along a, 65% along b and 61% along c, a contrast of 10 points.", "The absorption of a small sphere of it in water has no strong, clear peak between 0.5 and 5 eV, but rises to 101 μm² per μm³ by 5 eV. The sphere's plasmon needs ε₁ near −3.5 and a small ε₂.", "From 0.84 eV to 1.74 eV, ε₁ is negative for one polarisation and positive for another, and that is the widest of several such stretches. But to count as hyperbolic it has to be larger in size than ε₂ in both, and no such range is 0.05 eV wide. Within that stretch it comes nearest at 1.36 eV, where ε is −6.3 + 18i along a, −13 + 29i along b and 6.7 + 30i along c."]}, "run_times": {"this_property": ["r²SCAN single point with independent-particle optics (8 atoms, 400 k-points, 200-point k-mesh for the optics, 134 bands, k·p interpolation between the k-points): 2.3 min on 4 vCPUs (AMD EPYC)."]}}